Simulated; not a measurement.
{"formula": "Sr2Y2Sn2S", "space_group": "I4/mmm", "property": "Bader charges", "method": {"name": "r²SCAN, with Bader's analysis of the density", "program": "our DFT code", "known_error": "In our tests on over 100 crystals, our DFT code's and VASP's mean charges of an element differed by 0.01 e in the median, and by about 0.3 e at most, in perchlorates, where our DFT code's match a calculation with all the electrons."}, "notes": ["A Bader charge is not an oxidation state: in a salt it's usually smaller, and in an alloy it also counts how the atoms share the space.", "Our own script averages the atoms' charges, and gives any maximum of the density on a bond between two like atoms of a non-metal or metalloid to those atoms.", "Electrons between the atoms, as in an electride, count as an atom's unless the density has a maximum there.", "The values leave out spin–orbit coupling."], "values": {"mean_charges_e": {"Sr": 1.4, "Y": 1.62, "Sn": -2.19, "S": -1.67}, "mean_basin_volumes_Å3": {"Sr": 24.1, "Y": 17.4, "Sn": 60.0, "S": 26.2}}, "structure": {"cell": {"a": 5.158, "c": 17.227}, "sites": [["Sr", "4e", 0, 0, 0.1766], ["Y", "4c", 0, 0.5, 0], ["Sn", "4e", 0, 0, 0.3769], ["S", "2a", 0, 0, 0]], "relaxed_in": "r²SCAN", "starting_structure": "a calculated one from the Alexandria database"}, "ground_state": {"method": "r²SCAN", "program": "our DFT code", "energy_above_hull_meV_per_atom": 87, "magnetic_order": "none"}, "run_times": {"this_property": ["Our DFT code, r²SCAN single point with Bader charges (7 atoms, 392 k-points): 15 s on 4 vCPUs (AMD EPYC)."]}}